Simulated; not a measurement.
{"formula": "LaYMn4Ge4", "space_group": "P4/mmm", "property": "surface energy and work function", "of": {"face": "(1 0 1)", "termination": "2 Ge, with 2 Mn at 0.51 Å beneath it as cut"}, "method": {"name": "r²SCAN on a slab", "program": "dft", "known_error": "In our r²SCAN tests on four faces of Fe and Ni, work functions were 0.25 to 1.0 eV too low, and Fe's mean surface energy matched measurement; other magnets' are untested."}, "notes": ["The slab was started in the crystal's magnetic order, and no other was tried at the face.", "The surface stress is rough: in our test on one face of a metal, it went from 0.8 to 1.9 N/m with the mesh and the thickness.", "The moments are sizes, for each element's outermost atoms, however deep those lie. Each is within a sphere whose radius is about 0.4 of its atom's shortest bond, so a change in that bond at the face changes the value by that alone.", "The slab is bare and stoichiometric. A learned potential (PET-OMat) chose its cut and starting positions, from which r²SCAN relaxed it. A reconstruction may have been missed, and no other thickness was tried.", "The remaining notes are on the crystal's structure and ground state.", "r²SCAN can give a metal moments that are too large, or that the real one lacks, and can choose the wrong order.", "r²SCAN's large moments on Mn made several metals' volumes over 5% too large in our tests."], "values": {"surface_energy_J_per_m2": 1.39, "work_function_eV": 4.67, "tensile_surface_stress_averaged_over_directions_N_per_m": 0.8, "outer_atoms_move_out_from_slab_middle_A": {"Ge": -0.08}, "moment_within_spheres_of_topmost_atoms_μB": {"Mn": 3.96}, "their_moment_within_spheres_in_the_crystal_μB": {"Mn": 3.61}}, "structure": {"cell": {"a": 4.155, "c": 10.949}, "sites": [["La", "1a", 0, 0, 0], ["Y", "1d", 0.5, 0.5, 0.5], ["Mn", "4i", 0, 0.5, 0.2572], ["Ge", "2g", 0, 0, 0.386], ["Ge", "2h", 0.5, 0.5, 0.123]], "relaxed_in": "r²SCAN", "starting_structure": "a guess, made by putting other elements into another crystal's structure, and relaxing or resizing it with learned potentials", "slab": {"atoms": 60, "thickness_A": 11.7, "surface_cell": {"a": 4.15, "b": 23.42, "gamma": 90.0}}}, "ground_state": {"method": "r²SCAN", "program": "dft", "energy_above_hull_meV_per_atom": 0, "magnetic_order": "antiferromagnetic"}, "notes_on_the_results": {"notes": ["The cut breaks 8.2 La–Ge (3.23 Å), 8.2 Mn–Ge (2.51 to 2.54 Å), 8.2 Mn–Mn (2.94 Å), 8.2 Y–Ge (3.19 Å), 4.1 Ge–Ge (2.50 to 2.69 Å), 4.1 La–Mn (3.50 Å) and 4.1 Y–Mn (3.37 Å) bonds per nm², for the two new faces together."]}, "run_times": {"this_property": ["The learned potential PET-OMat, first guess at the structure, which DFT may not use (20 atoms): 7 s on 4 vCPUs (AMD EPYC).", "The learned potential PET-OMat, screening and relaxations of candidate slabs, 4 runs: from 29 s (at most 96 atoms, 1 face) to 2.3 min (at most 96 atoms, 8 faces) on 16 vCPUs (AMD EPYC), summing to 4.6 min.", "r²SCAN relaxation in a fixed cell, 4 runs (spin-polarised, cell with vacuum): from 1.9 min (20 atoms, 81 k-points, 5 steps) to 11 min (60 atoms, 18 k-points, 5 steps) on 16 vCPUs (Intel Xeon), summing to 21 min.", "r²SCAN single point, 8 runs (spin-polarised): from 92 s (20 atoms, 169 k-points, cell with vacuum) to 7.9 min (60 atoms, 39 k-points, cell with vacuum) on 16 vCPUs, summing to 29 min.", "Together these used 15 vCPU-hours.", "These runs were for 4 cuts of its faces together."]}}